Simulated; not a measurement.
{"material": "amorphous Hf₇₅Sc₂₀Si₅ oxynitride with 50% N", "nominal_atomic_percent": {"Hf": 29.76, "N": 30.16, "O": 30.16, "Sc": 7.94, "Si": 1.98}, "how_its_cells_were_made": "The learned potential PET-MAD-S 1.6 cooled 6 melts of about 99 atoms (starting temperature 4300 to 4500 K) at 95 to 300 K/ps, with its pressure corrected to DFT's, to 45% of their starting temperature, and then to 300 K in a few ps. VASP, in r²SCAN+rVV10 without spin, then relaxed each glass's atoms and volume at 0 K. Springs kept the hot anions from pairing. So fast a quench leaves more disorder than a real glass has, and the composition may really crystallise or unmix.", "cell": "Number 6 of 6. One cell's values scatter about the glass's.", "atoms_in_the_cell": {"Hf": 30, "N": 30, "O": 31, "Sc": 8, "Si": 2}, "structure": {"method": "A learned potential's quench, last relaxed in r²SCAN+rVV10 by our DFT code.", "cubic_cell_side_angstrom": 10.794, "positions_angstrom": {"Hf": [[10.48, 7.19, 5.42], [7.25, 2.64, 1.28], [1.62, 8.13, 10.28], [9.23, 2.52, 9.15], [2.05, 5.87, 6.66], [10.21, 6.41, 8.47], [5.14, 5.01, 0.91], [10.57, 4.77, 0.75], [4.77, 8.44, 6.9], [2.5, 8.26, 4.63], [6.72, 1.14, 7.26], [9.02, 4.13, 6.2], [5.71, 3.2, 4.1], [2.72, 4.95, 9.63], [9.97, 2.78, 3.23], [3.78, 0.69, 4.86], [10.55, 7.81, 2.31], [7.63, 8.45, 3.9], [1.14, 2.62, 6.54], [9.21, 9.5, 8.17], [10.24, 0.05, 4.9], [5.01, 4.83, 7.27], [5.2, 6.54, 4.25], [3.67, 10.6, 9.77], [9.54, 10.63, 0.99], [2.28, 4.29, 3.61], [7.91, 7.71, 0.48], [4.77, 9.37, 1.96], [8.11, 5.5, 2.74], [6.77, 10.43, 9.94]], "N": [[9.59, 4.61, 9.56], [3.62, 6.52, 0.22], [3.04, 4.41, 7.69], [5.83, 1.13, 5.25], [3.53, 10.7, 3.02], [3.6, 7.82, 2.88], [6.38, 4.29, 2.48], [6.29, 7.88, 5.37], [0.32, 9.27, 0.91], [10.42, 2.21, 5.25], [6.6, 7.15, 2.65], [9.32, 6.42, 1.24], [3.47, 9.66, 5.82], [3.73, 6.86, 5.8], [5.58, 4.79, 5.24], [1.46, 6.37, 8.91], [5.4, 0.6, 8.75], [8.96, 3.69, 1.6], [6.99, 9.33, 7.91], [1.25, 6.69, 1.32], [10.64, 5.38, 6.61], [3.57, 8.77, 8.7], [9.36, 7.83, 6.95], [0.59, 9.14, 3.98], [9.14, 7.02, 3.91], [3.76, 2.67, 3.64], [4.92, 4.69, 9.63], [0.69, 3.83, 2.56], [8.29, 10.46, 4.84], [5.55, 6.7, 7.94]], "O": [[10.59, 10.42, 6.87], [8.68, 9.01, 2.05], [0.02, 8.49, 9.05], [7.34, 3.05, 10.02], [6.63, 6.1, 0.15], [2.23, 1.07, 6.18], [8.65, 4.16, 4.27], [3.61, 5.33, 2.46], [5.78, 2.93, 7.55], [1.76, 10.77, 9.13], [3.01, 9.34, 0.6], [0.32, 2.46, 8.34], [8.33, 7.04, 9.33], [5.19, 2.88, 0.83], [6.3, 10.08, 3.17], [1.35, 7.98, 6.45], [1.45, 6.33, 4.38], [3.34, 1.92, 9.96], [10.26, 0.75, 2.77], [7.63, 0.7, 0.74], [7.77, 5.24, 7.28], [1.97, 4.08, 5.5], [4.94, 0.2, 0.64], [8.24, 0.64, 8.7], [8.64, 9.44, 10.27], [1.86, 1.19, 1.21], [10.14, 1.4, 10.59], [1.43, 3.83, 10.63], [8.39, 2.56, 7.23], [6.03, 8.74, 0.17], [7.32, 1.8, 3.25]], "Sc": [[7.38, 7.36, 7.15], [1.81, 9.83, 7.31], [1.65, 10.28, 2.13], [5.15, 2.64, 9.52], [3.73, 1.64, 1.67], [1.33, 1.81, 10.12], [7.48, 5.11, 9.35], [4.99, 7.36, 9.72]], "Si": [[2.9, 6.71, 1.75], [6.97, 0.45, 4.14]]}}, "density": {"method": "The volume that VASP's r²SCAN+rVV10 gave after the learned potential's quench.", "known_error": "It was 4% from the measured density (root mean square) in 45 oxide glasses and dense films.", "g_per_cm3": 8.83}, "thermal_conductivity": {"method": "Calculated by the harmonic theory of Allen and Feldman, in r²SCAN+rVV10 without spin, by our plane-wave PAW DFT code. That relaxed the cell's atoms again at its volume, to 0.003 eV/Å, and found its force constants by perturbation theory, at 500 eV and Γ. They were interpolated to 4×4×4 wavevectors, with the long-ranged forces of the Born charges. A mode's diffusivity sums its couplings to the others by the heat flux, and we gave that sum's delta function a Gaussian's standard deviation of 1.2 meV, which is four spacings of the lower half of the modes. The modes have Bose–Einstein statistics, and the structure is frozen at every temperature. Anharmonicity, the long free paths of sound waves, any electrons' heat and a film's interfaces are left out.", "known_error": "It usually reads low, and it failed its check on films. For about 55 bulk oxide glasses at room temperature, it gave a median 0.8 of the measured value, and 0.65 to 1.1 for eight in ten. About a quarter of those were measured as diffusivities, which we multiplied by our own heat capacities. For 19 oxide and nitride films the median was 0.8 too, but that range was 0.5 to 1.6, and it predicted the changes between one laboratory's films no better than assuming none. In–Zn and In–Ga–Zn oxides read 0.45 to 0.75, and no oxide of Hf or Zr could be checked. Other temperatures are nearly unchecked, and the cold values can be much lower still, as Si₃N₄'s was at 100 K.", "at_300_k_w_per_m_k": 0.836, "along_x_y_and_z_at_300_k_w_per_m_k": [0.836, 0.849, 0.824], "by_temperature_w_per_m_k": {"100 K": 0.417, "150 K": 0.568, "200 K": 0.685, "250 K": 0.773, "300 K": 0.836, "400 K": 0.917, "500 K": 0.962, "600 K": 0.99}}, "dielectric_response": {"method": "Perturbation theory in r²SCAN+rVV10 by our DFT code, on a shifted 2×2×2 mesh, with the ions' part from the harmonic modes at Γ. One soft mode can dominate that part in a cell.", "known_error": "These weren't themselves checked against measurements. In 356 oxide cells both constants were a median 2% above those of a method in VASP, whose static constant erred by about 25% against measured oxides. That one was 1.6 to 1.8 times too high for five of nine films with much La or Zr, and only 0.4 to 0.6 of the four highest measured constants, those of Nb₂O₅, SrTa₂O₆, LaLuO₃ and a bismuth borate.", "electronic_dielectric_constant": 5.96, "static_dielectric_constant": 28.7, "mean_born_charges_e": {"Hf": 4.84, "N": -3.28, "O": -2.72, "Sc": 3.78, "Si": 3.49}}, "notes_on_the_results": {"remarks": ["1 of the 6 melts showed Bragg peaks at first, and ended amorphous only when cooled again, faster."]}, "run_times": ["r²SCAN+rVV10 relaxation, perturbation theory with a field and Allen–Feldman sums in our DFT code (101 atoms): 746 s on 16 vCPUs (AMD EPYC)."]}